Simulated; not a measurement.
{"formula": "CaAgSn3", "space_group": "Cm", "property": "electric field gradients and quadrupole couplings", "method": {"name": "r²SCAN", "program": "dft", "known_error": "In our tests on 74 crystals, 83 quadrupole couplings of various elements lay typically 10% from the measured ones, and within 25% four times in five, though small ones can be far off."}, "notes": ["The gradients are for atoms at rest. Vzz is the tensor's principal value of largest size. A coupling is the size of eQVzz/h, for the isotope's tabulated quadrupole moment Q (Stone, IAEA, INDC(NDS)-0833, 2021). A site's number counts its element's sites in the structure's order.", "Spin–orbit coupling is left out, which can move the gradients at and beside Sn. In our tests it moved some heavy elements' by next to nothing, and Bi's in Bi₂Se₃ by over half.", "The remaining notes are on the crystal's structure and ground state.", "r²SCAN puts grey tin, the reference for Sn, about 0.1 eV per atom too far below white tin, the metal (against the real difference in Mehl et al., arXiv:2010.07168). So a metal's formation energy can be about 0.1 eV too high for each Sn atom, as our fit to measured intermetallics also finds, with a wide scatter. That changes its energy above the hull only where elemental Sn is a competing phase."], "caution": "Some of these results are doubtful; see the notes after them.", "structure": {"cell": {"a": 12.507, "b": 4.362, "c": 5.472, "beta": 113.58}, "sites": [["Ca", "2a", 0, 0, 0], ["Ag", "2a", 0.3692, 0, 0.2541], ["Sn", "2a", 0.2714, 0, 0.6653], ["Sn", "2a", 0.6008, 0, 0.5434], ["Sn", "2a", 0.7243, 0, 0.1395]], "relaxed_in": "r²SCAN", "starting_structure": "a calculated one from the Alexandria database"}, "values": {"sites": {"Ca": {"Vzz_1e21_V_per_m2": 1.29, "asymmetry": 0.28, "Vzz_axis": "at 68° to its shortest bond (to Ag)", "isotope": "43Ca", "quadrupole_coupling_size_MHz": 1.27, "highest_NQR_line_MHz": 0.27}, "Ag": {"Vzz_1e21_V_per_m2": -4.88, "asymmetry": 0.81}, "Sn1": {"Vzz_1e21_V_per_m2": -10.6, "asymmetry": 0.47}, "Sn2": {"Vzz_1e21_V_per_m2": -12.3, "asymmetry": 0.28}, "Sn3": {"Vzz_1e21_V_per_m2": 18.4, "asymmetry": 0.74}}}, "ground_state": {"method": "r²SCAN", "program": "dft", "energy_above_hull_meV_per_atom": 123, "magnetic_order": "none"}, "notes_on_the_results": {"notes": ["At Ag, Sn1, Sn2 and Sn3, a coarser mesh of k-points may change the gradient by up to a quarter, or by 0.04 × 10²¹ V/m² where it is small.", "Where the asymmetry is near 1, Vzz's sign and axis say little."]}, "run_times": {"this_property": ["r²SCAN single point with electric field gradients, 2 runs (5 atoms): 37 s (1,500 k-points) and 55 s (3,087 k-points) on 16 vCPUs (Intel Xeon)."]}}